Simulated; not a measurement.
{"formula": "Nb5Ge3", "space_group": "I4/mcm", "property": "relaxed structure and ground state", "method": {"name": "r²SCAN0", "program": "dft", "in_general": "The crystal is relaxed with density functional theory in a plane-wave PAW code, using r²SCAN0, a hybrid of r²SCAN with a quarter of exact exchange, with spin. DFT starts from a learned potential's guess (PET-MAD or PET-OMat) where that lies near the starting structure, and from the starting structure too where the guess goes far. A few collinear magnetic orders are tried wherever a moment survives, and the relaxation keeps the starting symmetry unless such an order lowers it. All this is at 0 K, for perfectly ordered crystals, without zero-point energy, spin–orbit coupling, a Hubbard U or long-range dispersion forces. Here r²SCAN relaxes each crystal first and searches its magnetic orders. r²SCAN0 then relaxes it again on a coarser k-mesh, and its energy is corrected to the usual mesh by the change that r²SCAN shows between the two. In HSE06, where we tested it, that leaves an error of about 2 meV per atom in an insulator, and up to 20 in a metal. Where both functionals give a crystal no moments and a gap of over 0.15 eV, and r²SCAN shows that the coarser mesh displaces its structure, that is corrected in the same way."}, "notes": ["r²SCAN0 began from r²SCAN's result, and ran on a coarser k-mesh. Its energy is corrected to the usual mesh by the change that r²SCAN shows between the two, which in a metal leaves it uncertain by 5 to 20 meV per atom."], "structure": {"cell": {"a": 10.146, "c": 5.098}, "sites": [["Nb", "4b", 0, 0.5, 0.25], ["Nb", "16k", 0.0749, 0.2219, 0], ["Ge", "4a", 0, 0, 0.25], ["Ge", "8h", 0.1656, 0.6656, 0]], "relaxed_in": "r²SCAN0", "starting_structure": "a calculated one from the Materials Project", "before_relaxation": {"space_group": "I4/mcm", "cell": {"a": 10.213, "c": 5.162}, "sites": [["Nb", "4b", 0, 0.5, 0.25], ["Nb", "16k", 0.0757, 0.2223, 0], ["Ge", "4a", 0, 0, 0.25], ["Ge", "8h", 0.1652, 0.6652, 0]]}}, "values": {"volume_Å3_per_atom": 16.4, "density_g_per_cm3": 8.64, "formation_energy_eV_per_atom": -0.665, "band_gap_eV": 0.0, "magnetic_order": "ferromagnetic", "net_spin_moment_μB_per_formula_unit": 0.49, "largest_atomic_spin_moment_μB": 0.07}, "notes_on_the_results": {"notes": ["Relaxed Nb₅Ge₃: space group I4/mcm, 16 atoms in the primitive cell, 16.40 Å³ per atom, 8.64 g/cm³", "Neighbours: Nb1 has 10 Nb (2 at 2.55 and 8 at 3.19 Å) and 4 Ge at 2.70 Å. Nb2 has 6 Ge (2 at 2.69, 2 at 2.70 and 2 at 2.94 Å) and 9 Nb at 2.91 to 3.36 Å. Ge1 has 2 Ge at 2.55 Å and 8 Nb at 2.70 Å. Ge2 has 10 Nb (4 at 2.69, 2 at 2.70 and 4 at 2.94 Å).", "Formation energy: −0.665 eV per atom, from bcc Nb (space group Im-3m) and Ge (space group Fd-3m).", "Magnetism: ferromagnetic, with a net moment of 0.49 μB per formula unit (μ₀M = 0.043 T). The moments within atomic spheres, whose radii are about 0.4 of each atom's shortest bond and so grow with it, are Nb2 0.07 μB. r²SCAN gives smaller moments or none. These came from a start with parallel high spins in r²SCAN0, which ended 1 meV per atom below its run from r²SCAN's state, before any atom moved. Opposed spins of that size weren't tried, so they may lie lower.", "r²SCAN had relaxed the crystal to 16.66 Å³ per atom.", "Band gap (r²SCAN0): none, so it is a metal."]}, "run_times": {"this_calculation": ["r²SCAN single point, 9 runs (16 atoms): from 5 s (45 k-points) to 44 s (160 k-points, spin-polarised, light settings) on 4 vCPUs (AMD EPYC), summing to 3.0 min.", "r²SCAN single point, 2 runs (16 atoms, 360 k-points, spin-polarised): 14 to 18 s each on 16 vCPUs (AMD EPYC).", "r²SCAN relaxation (16 atoms, 160 k-points, 5 steps): 7 s on 16 vCPUs (AMD EPYC).", "r²SCAN0 single point, 3 runs (16 atoms, 45 k-points): from 2.4 min to 11 min (spin-polarised) on 16 vCPUs (AMD EPYC), summing to 17 min.", "r²SCAN0 relaxation, 2 runs (16 atoms, 45 k-points): 5.8 min (6 steps) and 18 min (spin-polarised, 5 steps) on 16 vCPUs.", "Together these used 11 vCPU-hours."]}}